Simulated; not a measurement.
{"formula": "Ag2W2O7", "space_group": "P-1", "property": "quasiparticle band gap", "method": {"name": "G₀W₀ from r²SCAN with the DFT code's correction for the incomplete basis, without phonons or spin–orbit coupling, but for the values that name the coupling", "program": "The DFT code, with the basis correction from", "known_error": "In our tests on 29 compounds of Ag, G₀W₀ from r²SCAN with the basis correction and the self-energy's diagonal alone missed 16 measured band gaps by 0.2 eV on average (by 7% in the median) and by 0.4 at worst, and was too wide in 4 and too narrow in 12. It lay from 0.27 eV below to 0.70 eV above the 13 measured optical gaps, which excitons can lower, and differed from them by 9% in the median. Spin–orbit coupling was included in those tests."}, "notes": ["For the gap with spin–orbit coupling, each band edge is moved as the coupling moves it in r²SCAN.", "Excitons absorb light below this gap: by some tens of meV in a covalent semiconductor, by up to several tenths of an eV in an oxide, and by 1 to 4 eV where molecular ions or separate groups, such as NO₂⁻ or VO₄³⁻, hold them.", "Coordinates of k are in the reciprocal axes of the conventional cell."], "caution": "The crystal's structure or ground state is in some doubt; see the notes after the results.", "structure": {"cell": {"a": 6.014, "b": 7.084, "c": 7.605, "alpha": 72.55, "beta": 85.53, "gamma": 76.52}, "sites": [["Ag", "2i", 0.2212, 0.2132, 0.2452], ["Ag", "2i", 0.2237, 0.835, 0.539], ["W", "2i", 0.2321, 0.2465, 0.7239], ["W", "2i", 0.2254, 0.7906, 0.046], ["O", "2i", 0.0733, 0.7865, 0.2954], ["O", "2i", 0.1075, 0.1426, 1.0018], ["O", "2i", 0.1654, 0.5052, 0.6983], ["O", "2i", 0.2771, 0.5361, 0.0686], ["O", "2i", 0.2987, 0.9016, 0.8046], ["O", "2i", 0.3424, 0.2271, 0.5051], ["O", "2i", 0.482, 0.816, 0.1536]], "relaxed_in": "r²SCAN", "starting_structure": "a measured one from the Crystallography Open Database"}, "values": {"band_gap_eV": 3.24, "gap_type": "indirect, but nearly direct", "valence_top_at": "zone-boundary point k = (0.5, 0, 0)", "conduction_bottom_at": "Γ", "least_direct_gap_eV": 3.29, "least_direct_gap_at": "Γ", "numerical_error_eV": 0.25, "quasiparticle_weight_at_valence_top": 0.74, "quasiparticle_weight_at_conduction_bottom": 0.79, "gap_between_the_same_states_in_r²SCAN_eV": 1.82, "gap_between_the_same_states_with_bare_exchange_eV": null, "band_gap_with_spin_orbit_eV": 3.21, "least_direct_gap_with_spin_orbit_eV": 3.26}, "ground_state": {"method": "r²SCAN", "program": "dft", "energy_above_hull_meV_per_atom": 0, "band_gap_eV": 1.81, "band_gap_with_spin_orbit_eV": 1.78, "magnetic_order": "none"}, "notes_on_the_results": {"notes": ["Other k-points, in another valley or along a flat band, lie so near an edge in energy that whether the gap is direct is too close to tell. Taken at face value, the valence band is 0.03 eV lower at a point near k = (0.37, 0.17, 0.18) than at the zone-boundary point k = (0.5, 0, 0), and the conduction band is 0.03 eV higher at the zone-boundary point k = (0, 0.5, 0) than at Γ.", "On 18 k-points, with the screening and the empty bands cut off at 100 eV, G₀W₀'s gap is an unconverged 2.75 eV between the final edge states. Extrapolating the mesh, from 8 and 18 points, changes that by −0.01 eV. The DFT code's own correction for the incomplete basis, taken from two further runs on that finer mesh, one without it and one with it and with the program's own choice of bands and screening cutoff, changes it by +0.50 eV. An edge lies between the mesh's points, where the correction is interpolated. The numerical error is about ±0.25 eV, mostly from the basis. The basis's share of that error isn't measured for this crystal, but is taken as 40% of the correction, and at least 0.25 eV.", "An edge lies at a k-point that only the coarser mesh has, so the gap with bare exchange isn't given.", "The compact d levels of Ag converge very slowly with the basis in GW, so where they form a band edge, the gap rests on the DFT code's correction for that basis, and may be off by a few tenths of an eV.", "As is usual, this G₀W₀ takes only the self-energy's diagonal, and linearises the quasiparticle equation. The weights Z are from the runs without the basis correction.", "The DFT code gives the quasiparticle levels and their correction for the basis, and our own scripts extrapolate them in k-points and interpolate them onto a denser mesh of k-points.", "The remaining notes are on the crystal's structure and ground state.", "The crystal's relaxation moved far from the starting structure."]}, "run_times": {"this_property": ["G₀W₀@r²SCAN quasiparticle energies with their ground state (22 atoms, 8 k-points, 791 bands, 100 eV screening cutoff): 24 s on 4 vCPUs (AMD EPYC).", "G₀W₀@r²SCAN quasiparticle energies with their ground state (22 atoms, 18 k-points, 791 bands, 100 eV screening cutoff): 21 s on 16 vCPUs (AMD EPYC).", "r²SCAN single point with band energies (22 atoms, 36 k-points, bands at 10 k-points): 8 s on 16 vCPUs (AMD EPYC).", "r²SCAN single point with band energies (22 atoms, 36 k-points, bands at 2 k-points): 13 s on 4 vCPUs (AMD EPYC).", "G₀W₀@r²SCAN quasiparticle energies without the basis correction, with their ground state (22 atoms, 18 k-points, 791 bands, 100 eV screening cutoff): 4.0 min on 4 vCPUs (Intel Xeon).", "G₀W₀@r²SCAN quasiparticle energies with the basis correction, with their ground state (22 atoms, 18 k-points, 516 bands, 101 eV screening cutoff): 4.1 min on 4 vCPUs (Intel Xeon).", "r²SCAN+SOC single point with band energies (22 atoms, 36 k-points, with a search for the band edges over many further k-points): 26 s on 16 vCPUs (AMD EPYC).", "Together these used 50 vCPU-minutes."]}}